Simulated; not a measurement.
{"subject": "SiGe with Tl on 3.12% of the Si sites (7.3×10²⁰ cm⁻³)", "series": ["Dopants on 3.12% of the Si sites of SiGe (7.3×10²⁰ cm⁻³)", "Tl on Si in SiGe"], "host": {"name": "SiGe", "space_group": "F-43m", "conventional_vectors_ang": {"a": [5.547, 0.0, 0.0], "b": [0.0, 5.547, 0.0], "c": [0.0, 0.0, 5.547]}, "about": "Its lattice was relaxed beforehand in our DFT code, with r²SCAN. It's an ordered model of an alloy whose real crystals are usually disordered.", "conduction_edge_at": "0.83 of the way from Γ to X", "valence_edge_at": "Γ"}, "cell": {"about": "One neutral dopant in a periodic cell with the undoped lattice, so the dopants form an ordered array, all of them substitutional, with no pairs, clusters or compensating defects. It doesn't show whether so much can be dissolved, or how much of it would be active in a real sample. In particular, one neutral dopant can't form a negative DX centre by taking another's electron.", "formula": "Ge32Si31Tl", "nearest_dopants_apart_ang": 11.1, "vectors_ang": [[11.094, 0.0, 0.0], [0.0, 11.094, 0.0], [0.0, 0.0, 11.094]]}, "structure": {"method": "r²SCAN in VASP 6.6.1 (our patched build), on a k-mesh of 3×3×3, through Γ, with our own optimiser. PBEsol first relaxed 6 starts with no symmetry in a cell of 64 atoms: the dopant on its site, with its neighbours moved out or in, with a bond broken in either of two ways, and shaken. r²SCAN then relaxed the lowest few there, each with the symmetry that it nearly had, and the best once more with no symmetry and a bond stretched. A form with less symmetry is taken only if it's lower by about 0.03 eV. In r²SCAN, a dopant whose valence differs from the replaced atom's began with a moment, and unless one is given lost it, or was lower without it. A hybrid's own relaxation, which wasn't run, might trap a carrier that this leaves free.", "site": "Si site, beside 4 Ge", "point_group": "-43m", "keeps_the_site's_symmetry": true, "dopant's_move_ang": 0.0, "bonds_ang": ["Ge 2.577", "Ge 2.577", "Ge 2.577", "Ge 2.577"], "the_replaced_atom's_bonds_ang": ["Ge 2.402", "Ge 2.402", "Ge 2.402", "Ge 2.402"], "atoms_near_the_dopant_ang": ["Tl 0.000 0.000 0.000", "Ge -1.488 -1.488 -1.488", "Ge -1.488 1.488 1.488", "Ge 1.488 -1.488 1.488", "Ge 1.488 1.488 -1.488", "Si -0.011 2.796 2.796", "Si 0.011 2.796 -2.796", "Si 0.011 -2.796 2.796", "Si -0.011 -2.796 -2.796", "Si 2.796 -0.011 2.796", "Si 2.796 0.011 -2.796", "Si 2.796 2.796 -0.011", "Si 2.796 -2.796 0.011", "Si -2.796 0.011 2.796", "Si -2.796 -0.011 -2.796", "Si -2.796 2.796 0.011", "Si -2.796 -2.796 -0.011"]}, "lattice_strain": {"method": "r²SCAN in VASP 6.6.1 (our patched build): the doped cell's stress, less the undoped cell's and corrected for the plane waves' cutoff and the forces left on its atoms, over the host's stiffness. This is the strain that would free the cell, to first order, averaged over the dopant's orientations. It includes the free carriers' own effect. The bands below are at the undoped lattice, and the gap's further change is the undoped host's under this strain, in r²SCAN.", "known_error": "Against measured lattices, for 17 dopants in Si, Ge, diamond, GaAs, GaSb and two oxides, the median error in the strain over the dopants' density was 0.25 Å³, or 9%, with every sign right, which passed our check. In those oxides, Nb's in SrTiO₃ was 1% too large, and Sn's in In₂O₃ 37% too small. It has no layered host.", "mean_linear_strain_percent": 0.334, "linear_strain_over_the_dopants'_density_ang3": 4.57, "gap's_further_change_eV": 0.015}, "bands": {"method": "Each method is a self-consistent run in VASP 6.6.1 (our patched build) on the structure above, with a Gaussian smearing of 0.08 eV and no spin–orbit coupling. Our own script unfolds its orbitals by projecting them on the host's Bloch states. A doped cell's band edge is where most of the weight of the host's edge state has gone, so the dopant's own states may lie in the gap beyond it. Where the dopant splits degenerate states, an edge or valley is the mean of those that fold onto one k-point of the cell. Changes are from the same cell with no dopant, and an edge's own shift is against the mean potential at the cores of the host's atoms beyond the dopant's neighbours. A share on an atom is that of the weight within all the atoms' spheres. Carriers count as free where over half of their orbital (or 35%, if that gives a whole number of them) lies on the host's few states nearest the edge, or nearly all on its nearest dozen, and the edge itself holds some. Two filled orbitals that share one such state evenly count as one. The plane waves reach 330 eV, with the PAW files Ge_GW, Si_GW and Tl_d_GW. The undoped host's Fermi surface for that many carriers comes from fine k-meshes of its primitive cell, in the same method, at 0 K, and gives the rigid bands' values. The unfolded band's shift and slope at 4 pairs of k-points then give the values with the dopant, and those with the same carriers in a uniform background in its place. Those points lie away from the array's Bragg planes, on HSE06's surface for the nearest of 0.5, 1, 2 or 3 carriers in the cell. An ordered array also slows an orbital just by mixing in the host's states that it folds nearby, as a random alloy wouldn't. So the slope is divided by that which the same mixture of up to 14 of the nearest would have in the rigid bands. The Fermi level and the edges keep the array's repulsion between those states, except among nearly level ones, whose mean is taken. The optical mass is ne²/ε₀ωp², with ωp unscreened, so a measured plasma edge lies lower by about √ε∞. It has no enhancement by phonons. None of these functionals has the carriers' dynamical screening, which narrows a real doped crystal's gap, and only the hybrid has part of their exchange. The array folds host states near the valence edge onto each other, and the dopant's self-consistent potential mixes them. The scattering potential is the root-mean-square matrix element between those that first become nearly level, about 0.34 eV from the edge and 0.57 Å⁻¹ apart, times the cell's volume. Where a second band is nearly level at the same wavevector, the mean includes the element with it too, which may be zero by symmetry. In the Born approximation the rate of scattering between them goes as its square. It isn't a mobility, and says nothing of scattering between other states. It's left out where the dopant mixes them strongly with further levels.", "known_error": "The masses missed our check against measured plasma energies: for 10 pairs of host and dopant, HSE06's median error was 32%, and the meta-GGAs' 19 to 34%. In HSE06, Mo in In₂O₃ got no mass, and counts as a miss. P in Ge was within 1%, Sn in In₂O₃ about 10% too light, C in GaAs 45% too heavy, and Nb in SrTiO₃ 65% too light. Two labs' masses for Al in ZnO themselves differ by a factor of 1.8. The rise of the absorption edge, or of the Fermi level over the valence edge, missed our check: for 10 donors in oxides and GaN, HSE06's was always above the measured one, by a median of 0.24 eV, or 82%, and the meta-GGAs' by 0.23 to 0.29 eV. It had the right order in 39 of the 41 pairs of one lab's samples that differ by over 0.05 eV. The gap's narrowing by carriers missed our check: for Si in β-Ga₂O₃ and Zn in GaAs, HSE06 gave only about 12% of that inferred from measurements, and the meta-GGAs about 5%. In our tests on F in ZnO and Al in Si, a cutoff of 620 eV with finer grids moved the meta-GGAs' change of gap, Fermi level and mass by at most 1%. For Al in 54 atoms of Si, a finer k-mesh moved HSE06's by 3%, 1% and under 1%. The array's shape matters. For 147 dopants in two shapes of cell, scaled to one concentration, r²SCAN's change of gap differed by a median of 0.012 eV (28% of it), and for one in ten by over 0.04 eV, or more than its own size. Between two shapes of cell, for 120 donors and acceptors in r²SCAN, the dopant's effect on the Fermi level differed by a median of 0.006 eV (2% of its depth), and for one in ten by over 0.04 eV (9%). Its effect on the mass differed by under 4% of the mass for nine in ten.", "HSE06, a screened hybrid": {"k_mesh": "2×2×2, shifted off Γ", "spin": "It was run without spin.", "outcome": "Each dopant gives 1 free hole to the host's valence band, or 7.3×10²⁰ cm⁻³.", "undoped_gap_eV": 1.091, "gap_change_eV": -0.185, "conduction_edge": {"shift_eV": 0.047, "weight_kept_percent": 97, "on_the_dopant_percent": 1.2}, "valence_edge": {"shift_eV": 0.233, "weight_kept_percent": 83, "on_the_dopant_percent": 6.6, "split_between": [{"shift_eV": -0.717, "weight_percent": 15}, {"shift_eV": 0.233, "weight_percent": 83}]}, "next_valleys": [{"band": "conduction", "at": "L", "from_the_edge_when_undoped_eV": 0.427, "change_eV": 0.013}], "free_holes": {"with_the_dopant": {"fermi_level_below_the_valence_edge_eV": 0.262, "fermi_level_below_the_conduction_edge_eV": 1.168, "optical_mass_in_electron_masses": 0.326, "unscreened_plasma_energy_eV": 1.76}, "undoped_in_a_uniform_background": {"gap_change_eV": -0.006, "fermi_level_below_the_valence_edge_eV": 0.295, "optical_mass_in_electron_masses": 0.316, "unscreened_plasma_energy_eV": 1.79}, "undoped_with_rigid_bands": {"fermi_level_below_the_valence_edge_eV": 0.291, "optical_mass_in_electron_masses": 0.318, "unscreened_plasma_energy_eV": 1.78, "states_at_the_fermi_level_per_eV_cm3": 4e+21}}, "band_at_the_fermi_surface": {"slope_over_the_undoped_band's": 0.98, "at_each_pair_of_k_points": [0.98, 1.0, 0.97, 0.97], "with_only_the_seven_nearest_put_down_to_the_array": 0.9, "with_the_array's_own_slowing": 0.83, "weight_kept_percent": 70, "on_the_dopant_percent": 8.4, "mostly_in_its_shell": "p", "on_the_replaced_atom_when_undoped_percent": 1.3}, "scattering_potential_for_holes_eV_ang3": 150.0}, "r²SCAN, a meta-GGA": {"k_mesh": "6×6×6, shifted off Γ", "spin": "It was started with a moment, and lost it.", "outcome": "Each dopant gives 1 free hole to the host's valence band, or 7.3×10²⁰ cm⁻³.", "undoped_gap_eV": 0.774, "gap_change_eV": -0.154, "conduction_edge": {"shift_eV": 0.051, "weight_kept_percent": 97, "on_the_dopant_percent": 1.1}, "valence_edge": {"shift_eV": 0.205, "weight_kept_percent": 84, "on_the_dopant_percent": 6.5, "split_between": [{"shift_eV": -0.71, "weight_percent": 14}, {"shift_eV": 0.205, "weight_percent": 84}]}, "next_valleys": [{"band": "conduction", "at": "L", "from_the_edge_when_undoped_eV": 0.421, "change_eV": 0.011}], "free_holes": {"with_the_dopant": {"fermi_level_below_the_valence_edge_eV": 0.265, "fermi_level_below_the_conduction_edge_eV": 0.884, "optical_mass_in_electron_masses": 0.323, "unscreened_plasma_energy_eV": 1.77}, "undoped_in_a_uniform_background": {"gap_change_eV": 0.016, "fermi_level_below_the_valence_edge_eV": 0.295, "optical_mass_in_electron_masses": 0.313, "unscreened_plasma_energy_eV": 1.8}, "undoped_with_rigid_bands": {"fermi_level_below_the_valence_edge_eV": 0.296, "optical_mass_in_electron_masses": 0.312, "unscreened_plasma_energy_eV": 1.8, "states_at_the_fermi_level_per_eV_cm3": 4e+21}, "rigid_bands'_change_with_spin_orbit_coupling": {"fermi_level's_depth_eV": 0.055, "optical_mass_percent": 9}}, "band_at_the_fermi_surface": {"slope_over_the_undoped_band's": 0.97, "at_each_pair_of_k_points": [0.98, 0.99, 0.96, 0.96], "with_only_the_seven_nearest_put_down_to_the_array": 0.9, "with_the_array's_own_slowing": 0.83, "weight_kept_percent": 71, "on_the_dopant_percent": 8.2, "mostly_in_its_shell": "p", "on_the_replaced_atom_when_undoped_percent": 1.3}, "scattering_potential_for_holes_eV_ang3": 140.0}, "TASK, a meta-GGA made for band gaps": {"k_mesh": "6×6×6, shifted off Γ", "spin": "It was started with a moment, and lost it.", "outcome": "Each dopant gives 1 free hole to the host's valence band, or 7.3×10²⁰ cm⁻³.", "undoped_gap_eV": 1.105, "gap_change_eV": -0.17, "conduction_edge": {"shift_eV": 0.053, "weight_kept_percent": 97, "on_the_dopant_percent": 1.1, "split_between": [{"shift_eV": 0.037, "weight_percent": 86}, {"shift_eV": 0.184, "weight_percent": 11}]}, "valence_edge": {"shift_eV": 0.223, "weight_kept_percent": 84, "on_the_dopant_percent": 6.5, "split_between": [{"shift_eV": -0.793, "weight_percent": 14}, {"shift_eV": 0.223, "weight_percent": 84}]}, "next_valleys": [{"band": "conduction", "at": "L", "from_the_edge_when_undoped_eV": 0.541, "change_eV": 0.004}], "free_holes": {"with_the_dopant": {"fermi_level_below_the_valence_edge_eV": 0.291, "fermi_level_below_the_conduction_edge_eV": 1.226, "optical_mass_in_electron_masses": 0.301, "unscreened_plasma_energy_eV": 1.83}, "undoped_in_a_uniform_background": {"gap_change_eV": 0.018, "fermi_level_below_the_valence_edge_eV": 0.329, "optical_mass_in_electron_masses": 0.289, "unscreened_plasma_energy_eV": 1.87}, "undoped_with_rigid_bands": {"fermi_level_below_the_valence_edge_eV": 0.329, "optical_mass_in_electron_masses": 0.289, "unscreened_plasma_energy_eV": 1.87, "states_at_the_fermi_level_per_eV_cm3": 3.6e+21}}, "band_at_the_fermi_surface": {"slope_over_the_undoped_band's": 0.96, "at_each_pair_of_k_points": [0.97, 0.98, 0.95, 0.95], "with_only_the_seven_nearest_put_down_to_the_array": 0.89, "with_the_array's_own_slowing": 0.83, "weight_kept_percent": 71, "on_the_dopant_percent": 8.5, "mostly_in_its_shell": "p", "on_the_replaced_atom_when_undoped_percent": 1.2}, "scattering_potential_for_holes_eV_ang3": 150.0}, "LAK, a meta-GGA made for gaps and bonding": {"k_mesh": "6×6×6, shifted off Γ", "spin": "It was started with a moment, and lost it.", "outcome": "Each dopant gives 1 free hole to the host's valence band, or 7.3×10²⁰ cm⁻³.", "undoped_gap_eV": 1.112, "gap_change_eV": -0.195, "conduction_edge": {"shift_eV": 0.05, "weight_kept_percent": 97, "on_the_dopant_percent": 1.2, "split_between": [{"shift_eV": 0.04, "weight_percent": 89}, {"shift_eV": 0.169, "weight_percent": 8}]}, "valence_edge": {"shift_eV": 0.245, "weight_kept_percent": 80, "on_the_dopant_percent": 7.9, "split_between": [{"shift_eV": -0.65, "weight_percent": 18}, {"shift_eV": 0.245, "weight_percent": 80}]}, "next_valleys": [{"band": "conduction", "at": "L", "from_the_edge_when_undoped_eV": 0.451, "change_eV": 0.008}], "free_holes": {"with_the_dopant": {"fermi_level_below_the_valence_edge_eV": 0.248, "fermi_level_below_the_conduction_edge_eV": 1.164, "optical_mass_in_electron_masses": 0.344, "unscreened_plasma_energy_eV": 1.71}, "undoped_in_a_uniform_background": {"gap_change_eV": 0.015, "fermi_level_below_the_valence_edge_eV": 0.289, "optical_mass_in_electron_masses": 0.33, "unscreened_plasma_energy_eV": 1.75}, "undoped_with_rigid_bands": {"fermi_level_below_the_valence_edge_eV": 0.289, "optical_mass_in_electron_masses": 0.329, "unscreened_plasma_energy_eV": 1.75, "states_at_the_fermi_level_per_eV_cm3": 4.1e+21}}, "band_at_the_fermi_surface": {"slope_over_the_undoped_band's": 0.95, "at_each_pair_of_k_points": [0.97, 0.98, 0.94, 0.94], "with_only_the_seven_nearest_put_down_to_the_array": 0.86, "with_the_array's_own_slowing": 0.78, "weight_kept_percent": 65, "on_the_dopant_percent": 10.0, "mostly_in_its_shell": "p", "on_the_replaced_atom_when_undoped_percent": 1.3}, "scattering_potential_for_holes_eV_ang3": 160.0, "notes": ["The mass with the dopant is rough, and may change much with the cell, since the band keeps only 65% of its weight at the sampled k-points."]}, "agreement": "The methods agree on the number of free carriers. At the undoped lattice the gap narrows in HSE06, r²SCAN, TASK and LAK. Against the rigid bands', the optical mass changes by no more than 8% in HSE06, r²SCAN, TASK and LAK."}, "run_times": ["PBEsol relaxation of a doped cell in VASP, 6 runs (64 atoms): 241 to 495 s each on 8 vCPUs (AMD EPYC).", "r²SCAN relaxation of a doped cell in VASP, 2 runs (64 atoms): 200 to 428 s each on 16 vCPUs (AMD EPYC, Intel Xeon).", "r²SCAN relaxation of a doped cell in VASP (64 atoms): 751 s on 32 vCPUs (AMD EPYC).", "r²SCAN bands of the doped cell in VASP (64 atoms): 617 s on 16 vCPUs (AMD EPYC).", "r²SCAN stress of the doped cell in VASP (64 atoms): 891 s on 16 vCPUs (Intel Xeon).", "r²SCAN stress of the undoped cell in VASP (64 atoms): 574 s on 16 vCPUs (AMD EPYC).", "r²SCAN bands of the doped cell in VASP (64 atoms): 477 s on 32 vCPUs (AMD EPYC).", "r²SCAN bands of the undoped cell in VASP (64 atoms): 598 s on 16 vCPUs (AMD EPYC).", "r²SCAN bands of the undoped cell with carriers in a uniform background in VASP (64 atoms): 486 s on 16 vCPUs (AMD EPYC).", "TASK bands of the doped cell in VASP (64 atoms): 490 s on 32 vCPUs (Intel Xeon).", "TASK bands of the undoped cell in VASP (64 atoms): 476 s on 16 vCPUs (AMD EPYC).", "TASK bands of the undoped cell with carriers in a uniform background in VASP (64 atoms): 584 s on 16 vCPUs (AMD EPYC).", "LAK bands of the doped cell in VASP (64 atoms): 680 s on 32 vCPUs (AMD EPYC).", "LAK bands of the undoped cell in VASP (64 atoms): 496 s on 16 vCPUs (AMD EPYC).", "LAK bands of the undoped cell with carriers in a uniform background in VASP (64 atoms): 625 s on 16 vCPUs (AMD EPYC).", "HSE06 bands of the doped cell in VASP (64 atoms): 2,234 s on 32 vCPUs (AMD EPYC).", "HSE06 bands of the undoped cell in VASP (64 atoms): 1,135 s on 32 vCPUs (AMD EPYC).", "HSE06 bands of the undoped cell with carriers in a uniform background in VASP (64 atoms): 1,037 s on 32 vCPUs (AMD EPYC)."]}